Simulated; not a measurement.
{"material": "amorphous Ta₀.₇La₀.₃O₁.₆N₀.₄ on 4H-SiC", "family": "amorphous insulators on GaN and silicon carbide", "design": {"channel": "4H-SiC", "host": "Ta", "guest": "La", "share": 0.3, "nitrogen": 0.2}, "what": "one cell of amorphous Ta₀.₇La₀.₃O₁.₆N₀.₄", "formula": "La10Ta23N13O53", "method": "Quenched from the melt with the learned potential PET-MAD, which also gave the vibrations, and relaxed with its cell in r²SCAN (our DFT code). The gap with vibrations is from one snapshot, so its difference from the gap at rest is noisy. A gap is at Γ. It passes over one filled level for every 20 anions, and up to as many empty ones that are spread over fewer than ten atoms. The optical permittivity is from r²SCAN in VASP.", "check_against_measurements": {"summary": "Barriers for holes were compared with 18 photoemission values from three groups, mostly of simple oxides on GaN. A change of insulator within one group's values was 0.63 eV off, against 1.03 eV for predicting no change, but among the metal oxides alone it was hardly better than predicting no change. Barriers for electrons failed the same check (1.6 eV off, no better than no change), and oxynitrides, the interface's own dipole and the other properties are unchecked.", "properties": {"barrier for holes": {"bar": "missed, with an error in a change of 0.63 eV, where 0.5 was allowed and predicting no change gives 1.03", "least_change_taken_as_resolved": "0.65 eV"}}, "failed": {"barrier for electrons": "an error in a change of 1.63 eV, against a bar of 0.50 and 1.60 for predicting no change"}}, "known_limit": "Against 12 measured cases on GaN and SiC, ten of this method's conduction edges were within about 0.8 eV, as often high as low. MgO's was about 3 eV too low, and that of an oxide of Al and Ti 1.5 eV too high. So a change in the barrier for electrons between insulators was no better than predicting none.", "caveats": ["By our own rule, a cell is partly crystallised if its cations' strongest Bragg peak is over half a perfect crystal's. Glassy ones have 0.15 to 0.4 of it, and some lie between.", "The hybrid's gaps of these glasses can miss those of real films by about 2 eV either way. Silica's is 9.9 eV against a measured 8.9 (Afanas'ev and Stesmans, 2000), and MgO's barriers on GaN are 2.3 eV for holes and 0.1 for electrons, against a measured 1.2 and 2.8 (Supardan and colleagues, 2019)."], "quench_ps": 13.8, "partly_crystallised": false, "density_g_cm3": 7.695, "optical_permittivity_zz": 4.81, "gap_ev": {"r2scan": 3.171, "hse06": 4.08, "dielectric_dependent_pbe0": 4.488, "dielectric_dependent_pbe0_with_vibrations": 4.572}, "cations": {"La": {"anions_around": 7.9, "median_bond_angstrom": 2.547}, "Ta": {"anions_around": 5.783, "median_bond_angstrom": 1.994}}, "largest_force_left_ev_angstrom": 0.052, "structure_from_learned_potential": {"lattice_angstrom": [[11.305, 0.0, 0.0], [0.0, 11.305, 0.0], [0.0, 0.0, 11.305]], "sites_fractional": [["O", 0.4902, 0.9451, 0.7287], ["La", 0.1612, 0.9768, 0.4229], ["Ta", 0.8795, 0.653, 0.5606], ["Ta", 0.3999, 0.6594, 0.7811], ["O", 0.3283, 0.6433, 0.2278], ["O", 0.617, 0.3165, 0.9234], ["O", 0.2268, 0.1087, 0.2463], ["Ta", 0.8488, 0.9021, 0.2636], ["La", 0.5305, 0.6594, 0.0778], ["Ta", 0.141, 0.6445, 0.98], ["O", 0.2048, 0.225, 0.9936], ["N", 0.305, 0.8239, 0.7739], ["Ta", 0.3638, 0.874, 0.6095], ["Ta", 0.2852, 0.1772, 0.8547], ["O", 0.1445, 0.1966, 0.4967], ["O", 0.6812, 0.3701, 0.2179], ["O", 0.4946, 0.7735, 0.8958], ["O", 0.1781, 0.8459, 0.981], ["Ta", 0.5247, 0.361, 0.7872], ["N", 0.6791, 0.0382, 0.8957], ["Ta", 0.3451, 0.8667, 0.9383], ["La", 0.7481, 0.8312, 0.8281], ["O", 0.89, 0.8166, 0.6298], ["O", 0.6354, 0.0831, 0.3351], ["N", 0.4655, 0.2144, 0.4336], ["O", 0.7098, 0.3281, 0.4302], ["O", 0.7239, 0.9776, 0.6623], ["O", 0.6635, 0.6201, 0.2305], ["O", 0.8048, 0.1239, 0.4913], ["Ta", 0.5914, 0.3015, 0.0913], ["N", 0.2577, 0.5736, 0.7252], ["O", 0.6284, 0.1904, 0.6357], ["Ta", 0.8447, 0.9632, 0.5344], ["O", 0.4212, 0.9925, 0.3017], ["O", 0.4395, 0.3716, 0.6303], ["N", 0.8993, 0.7549, 0.2196], ["N", 0.7683, 0.567, 0.4735], ["Ta", 0.9774, 0.6159, 0.2701], ["O", 0.035, 0.6869, 0.8673], ["O", 0.3585, 0.3584, 0.8566], ["N", 0.7444, 0.8845, 0.4085], ["O", 0.7273, 0.1885, 0.0986], ["Ta", 0.0922, 0.1593, 0.657], ["O", 0.0715, 0.2965, 0.2304], ["O", 0.7635, 0.6456, 0.7128], ["O", 0.9948, 0.6852, 0.4332], ["La", 0.1148, 0.0343, 0.0838], ["O", 0.177, 0.8197, 0.5877], ["O", 0.0039, 0.0167, 0.6101], ["La", 0.2969, 0.398, 0.0978], ["O", 0.4414, 0.7046, 0.628], ["N", 0.3059, 0.3291, 0.3077], ["Ta", 0.3411, 0.8009, 0.2588], ["N", 0.247, 0.4219, 0.5178], ["O", 0.9397, 0.1588, 0.9941], ["O", 0.1906, 0.8725, 0.2396], ["O", 0.3251, 0.8062, 0.4331], ["N", 0.1668, 0.0711, 0.7882], ["O", 0.8446, 0.445, 0.8596], ["Ta", 0.3821, 0.1585, 0.2753], ["N", 0.5223, 0.5313, 0.829], ["O", 0.4595, 0.1782, 0.7942], ["O", 0.6685, 0.4088, 0.7069], ["O", 0.8939, 0.9298, 0.9322], ["O", 0.5192, 0.4804, 0.3902], ["Ta", 0.2786, 0.4135, 0.6893], ["Ta", 0.5752, 0.9188, 0.3665], ["Ta", 0.4027, 0.3735, 0.4425], ["Ta", 0.6852, 0.505, 0.3348], ["N", 0.1742, 0.2933, 0.7468], ["La", 0.0851, 0.8665, 0.764], ["O", 0.9309, 0.0399, 0.1862], ["O", 0.3409, 0.0327, 0.9449], ["La", 0.0078, 0.326, 0.9007], ["O", 0.9714, 0.537, 0.6249], ["La", 0.869, 0.2547, 0.259], ["O", 0.9581, 0.9479, 0.3976], ["La", 0.2005, 0.6369, 0.5024], ["O", 0.4001, 0.8387, 0.0992], ["O", 0.2978, 0.0189, 0.5772], ["Ta", 0.6363, 0.1873, 0.4668], ["N", 0.4542, 0.2128, 0.1334], ["O", 0.1124, 0.5113, 0.3451], ["O", 0.3109, 0.6548, 0.9561], ["O", 0.7366, 0.9385, 0.1365], ["O", 0.5244, 0.7884, 0.2813], ["O", 0.1405, 0.4778, 0.9707], ["Ta", 0.5933, 0.0659, 0.7538], ["O", 0.8693, 0.4919, 0.2606], ["O", 0.0819, 0.6314, 0.1364], ["O", 0.966, 0.3299, 0.4341], ["Ta", 0.8042, 0.0497, 0.0188], ["Ta", 0.7137, 0.539, 0.827], ["La", 0.8435, 0.3638, 0.5987], ["O", 0.9521, 0.2311, 0.7119], ["O", 0.5147, 0.9154, 0.514], ["O", 0.4964, 0.447, 0.0871], ["O", 0.7078, 0.653, 0.9477], ["Ta", 0.1257, 0.3451, 0.381]]}, "structure_after_r2scan": {"lattice_angstrom": [[11.149, -0.096, 0.162], [-0.096, 11.514, 0.196], [0.162, 0.196, 11.069]], "sites_fractional": [["O", 0.4529, 0.9493, 0.7686], ["La", 0.1537, 0.9825, 0.4258], ["Ta", 0.8897, 0.6559, 0.5613], ["Ta", 0.4014, 0.6481, 0.7802], ["O", 0.314, 0.6613, 0.2853], ["O", 0.6293, 0.3343, 0.9128], ["O", 0.2194, 0.1138, 0.2452], ["Ta", 0.8379, 0.8979, 0.2675], ["La", 0.5284, 0.6539, 0.0798], ["Ta", 0.1391, 0.6497, 0.9853], ["O", 0.2021, 0.2275, 0.9971], ["N", 0.2897, 0.8038, 0.7846], ["Ta", 0.3485, 0.8788, 0.623], ["Ta", 0.2863, 0.1737, 0.863], ["O", 0.1529, 0.1981, 0.4912], ["O", 0.6862, 0.3715, 0.2063], ["O", 0.5019, 0.7646, 0.8906], ["O", 0.1871, 0.8369, 0.9862], ["Ta", 0.5334, 0.3395, 0.7682], ["N", 0.6728, 0.0312, 0.8996], ["Ta", 0.3607, 0.8708, 0.9265], ["La", 0.7588, 0.8173, 0.8416], ["O", 0.8939, 0.8148, 0.6387], ["O", 0.6458, 0.0829, 0.3407], ["N", 0.4699, 0.2153, 0.4191], ["O", 0.7164, 0.3244, 0.4273], ["O", 0.7111, 0.9552, 0.6738], ["O", 0.6673, 0.6231, 0.2275], ["O", 0.7971, 0.1149, 0.5102], ["Ta", 0.5911, 0.3078, 0.0828], ["N", 0.2639, 0.5638, 0.7182], ["O", 0.6225, 0.1899, 0.648], ["Ta", 0.8419, 0.9589, 0.5414], ["O", 0.4283, 0.0042, 0.2902], ["O", 0.4449, 0.3583, 0.6157], ["N", 0.8937, 0.7549, 0.2261], ["N", 0.7985, 0.5681, 0.453], ["Ta", 0.9716, 0.6181, 0.2811], ["O", 0.0216, 0.6955, 0.8817], ["O", 0.3661, 0.3505, 0.8503], ["N", 0.7339, 0.883, 0.4215], ["O", 0.7133, 0.1838, 0.0935], ["Ta", 0.103, 0.15, 0.6601], ["O", 0.0838, 0.3231, 0.2114], ["O", 0.7619, 0.6413, 0.7047], ["O", 0.0103, 0.7018, 0.4347], ["La", 0.1187, 0.0212, 0.0752], ["O", 0.1773, 0.8129, 0.5925], ["O", 0.0035, 0.0161, 0.6104], ["La", 0.2894, 0.3999, 0.0774], ["O", 0.4406, 0.7248, 0.6281], ["N", 0.3084, 0.3329, 0.2954], ["Ta", 0.345, 0.8172, 0.2644], ["N", 0.2526, 0.4217, 0.509], ["O", 0.9302, 0.1731, 0.005], ["O", 0.1939, 0.8863, 0.2399], ["O", 0.3302, 0.8428, 0.4406], ["N", 0.1526, 0.0719, 0.8147], ["O", 0.8468, 0.4371, 0.8351], ["Ta", 0.3771, 0.1655, 0.2654], ["N", 0.5211, 0.5222, 0.8033], ["O", 0.4653, 0.1737, 0.8054], ["O", 0.6729, 0.4075, 0.6857], ["O", 0.8984, 0.9411, 0.9323], ["O", 0.531, 0.4789, 0.3835], ["Ta", 0.2874, 0.4085, 0.6811], ["Ta", 0.5659, 0.9315, 0.3832], ["Ta", 0.4077, 0.3723, 0.4291], ["Ta", 0.7003, 0.5024, 0.3239], ["N", 0.1848, 0.2834, 0.7413], ["La", 0.08, 0.8687, 0.7727], ["O", 0.9213, 0.0341, 0.1814], ["O", 0.333, 0.0314, 0.9617], ["La", 0.0104, 0.3267, 0.8908], ["O", 0.9815, 0.5411, 0.6238], ["La", 0.8792, 0.2632, 0.2304], ["O", 0.9501, 0.9479, 0.397], ["La", 0.2135, 0.6393, 0.4931], ["O", 0.3993, 0.8244, 0.0943], ["O", 0.2642, 0.0219, 0.6085], ["Ta", 0.6377, 0.187, 0.4707], ["N", 0.4477, 0.2187, 0.1157], ["O", 0.096, 0.5091, 0.3617], ["O", 0.3142, 0.6276, 0.9627], ["O", 0.7276, 0.9328, 0.1376], ["O", 0.5247, 0.8016, 0.2953], ["O", 0.1221, 0.485, 0.9721], ["Ta", 0.5899, 0.0495, 0.7579], ["O", 0.8722, 0.4894, 0.2409], ["O", 0.0876, 0.6378, 0.1492], ["O", 0.9659, 0.3063, 0.4168], ["Ta", 0.8015, 0.0509, 0.0243], ["Ta", 0.7087, 0.5275, 0.8186], ["La", 0.8586, 0.3652, 0.591], ["O", 0.9613, 0.2284, 0.7037], ["O", 0.5064, 0.9583, 0.5382], ["O", 0.4977, 0.4509, 0.0828], ["O", 0.7059, 0.6344, 0.9451], ["Ta", 0.1298, 0.3466, 0.3732]]}, "run_times": ["r²SCAN and HSE06 on the channel's crystal in our DFT code (8 atoms): 8 s on 16 vCPUs (Intel Xeon).", "melt, quench and vibrations of the glass with PET-MAD, 6 runs (99 atoms): 1,516 to 1,708 s each on 4 vCPUs (AMD EPYC).", "r²SCAN relaxation of the glass in our DFT code, 6 runs (99 atoms): 224 to 492 s each on 16 vCPUs (AMD EPYC, Intel Xeon).", "levels of the glass in our DFT code, once with HSE06 and twice with dielectric-dependent PBE0, 6 runs (99 atoms): 242 to 679 s each on 16 vCPUs (AMD EPYC, Intel Xeon).", "melt and quench of the insulator on the channel with PET-MAD, 10 runs (269 atoms): 747 to 1,552 s each on 16 vCPUs (AMD EPYC, Intel Xeon).", "r²SCAN relaxation of the stack in our DFT code, 10 runs (365 atoms): 240 to 671 s each on 16 vCPUs (AMD EPYC, Intel Xeon)."]}